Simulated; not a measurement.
{"formula": "Nd3BeCrS7", "space_group": "P6_3", "property": "Bader charges", "method": {"name": "r²SCAN, with Bader's analysis of the density", "program": "our DFT code", "known_error": "In our tests on ten compounds of lanthanides with 4f in the core, our DFT code's charge on the lanthanide was 0.03 to 0.08 e higher than VASP's, and no other element's differed by more."}, "notes": ["Sites are numbered by element in the order of the structure's list, and are given only where an element's atoms differ by 0.05 e or more.", "A Bader charge is not an oxidation state: in a salt it's usually smaller, and in an alloy it also counts how the atoms share the space.", "Our own script averages the atoms' charges, and gives any maximum of the density on a bond between two like atoms of a non-metal or metalloid to those atoms.", "The remaining notes are on the crystal's structure and ground state.", "Nd is calculated as trivalent, with its 4f electrons held in the core, so their moment and levels are left out. Its PAW file is pslibrary's, regenerated with an added f projector that was set by agreement with VASP.", "r²SCAN can choose the wrong magnetic order, or give one to a crystal that really has none."], "caution": "The crystal's structure or ground state is in some doubt; see the notes after the results.", "structure": {"cell": {"a": 9.897, "c": 6.065}, "sites": [["Nd", "6c", 0.1518, 0.3926, 0], ["Be", "2b", "1/3", "2/3", 0.4134], ["Cr", "2a", 0, 0, 0.3169], ["S", "2b", "1/3", "2/3", 0.76], ["S", "6c", 0.0873, 0.22, 0.5725], ["S", "6c", 0.1056, 0.5823, 0.2858]], "relaxed_in": "r²SCAN", "starting_structure": "a calculated one from the Materials Project"}, "values": {"mean_charges_e": {"Nd": 1.98, "Be": 1.68, "Cr": 1.36, "S": -1.28}, "charges_of_unlike_sites_e": {"S1": -1.36, "S2": -1.17, "S3": -1.37}, "mean_basin_volumes_Å3": {"Nd": 18.9, "Be": 2.0, "Cr": 9.5, "S": 27.0}}, "ground_state": {"method": "r²SCAN", "program": "our DFT code", "energy_above_hull_meV_per_atom": 32, "magnetic_order_without_4f_moments": "antiferromagnetic"}, "notes_on_the_results": {"notes": ["The remaining notes are on the crystal's structure and ground state.", "Without a U, the gap in r²SCAN of a compound with moments on an open d shell can be several times too narrow."]}, "run_times": {"this_property": ["Our DFT code, r²SCAN single point with Bader charges (24 atoms, 96 k-points, spin-polarised): 45 s on 16 vCPUs (AMD EPYC)."]}}